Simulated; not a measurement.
{"formula": "ThRu2Ge2", "space_group": "I4/mmm", "property": "Bader charges", "method": {"name": "r²SCAN, with Bader's analysis of the density", "program": "our DFT code", "known_error": "In our tests on over 100 crystals, our DFT code's and VASP's mean charges of an element differed by 0.01 e in the median, and by about 0.3 e at most, in perchlorates, where our DFT code's match a calculation with all the electrons."}, "notes": ["A Bader charge is not an oxidation state: in a salt it's usually smaller, and in an alloy it also counts how the atoms share the space.", "Our own script averages the atoms' charges, and gives any maximum of the density on a bond between two like atoms of a non-metal or metalloid to those atoms.", "Electrons between the atoms, as in an electride, count as an atom's unless the density has a maximum there.", "The values leave out spin–orbit coupling."], "structure": {"cell": {"a": 4.287, "c": 9.921}, "sites": [["Th", "2a", 0, 0, 0], ["Ru", "4d", 0, 0.5, 0.25], ["Ge", "4e", 0, 0, 0.3684]], "relaxed_in": "r²SCAN", "starting_structure": "a calculated one from the Materials Project"}, "values": {"mean_charges_e": {"Th": 1.87, "Ru": -0.7, "Ge": -0.24}, "mean_basin_volumes_Å3": {"Th": 21.8, "Ru": 18.4, "Ge": 16.2}}, "ground_state": {"method": "r²SCAN", "program": "our DFT code", "energy_above_hull_meV_per_atom": 0, "magnetic_order": "none"}, "run_times": {"this_property": ["Our DFT code, r²SCAN single point with Bader charges (5 atoms, 972 k-points): 13 s on 4 vCPUs (AMD EPYC)."]}}